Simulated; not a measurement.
{"formula": "AgSb", "space_group": "Cmcm", "property": "optical response and colour of a metal", "method": {"name": "r²SCAN+rVV10", "program": "dft", "known_error": "In our tests on 21 metals, its reflectance near 633 nm missed the measured one by 4 percentage points in the median, but by 19 to 28 in copper, TiN and AuAl₂, and in an earlier test by 38 in VN."}, "notes": ["The spectrum is that of independent particles, without local fields or spin–orbit coupling. The free electrons' damping isn't calculated, but taken as 0.1 eV. The transitions between bands are smeared by 0.1 eV, and their lifetimes, which would smooth peaks and dips, are left out.", "A reflectance is a flat surface's at normal incidence, and the colour is that of its mirror reflection in daylight. They and ε are means over polarisations. The film is free-standing and has that mean ε, and the sunlight is AM1.5G. The sphere is far smaller than the wavelength, and a value for a range is a mean over photon energy.", "r²SCAN+rVV10 puts the filled d bands of Ag too high, so any transitions from them begin too low, in a true metal by some tenths of an eV. Local fields would change ε most for light polarised perpendicular to its layers.", "The lowest plasmon is taken as the first energy at which ε₁ rises through zero with an ε₂ under 2, or under 5 if that zero is sharp. The strongest peak of energy loss can lie far higher. Over 8 eV ε₁ often grazes zero, so the plasmon can be many eV wide, and another zero could have counted. Its energy hasn't been tested against measurement."], "structure": {"cell": {"a": 3.031, "b": 14.243, "c": 4.143}, "sites": [["Ag", "4c", 0, 0.2002, 0.25], ["Sb", "4c", 0, 0.4115, 0.25]], "relaxed_in": "r²SCAN+rVV10", "starting_structure": "a calculated one from the Alexandria database"}, "values": {"unscreened_plasma_energy_of_free_electrons_eV": 7.16, "least_unscreened_plasma_energy_over_polarisations_eV": 5.36, "polarisation_of_plasmon_and_onset": "along a", "lowest_plasmon_eV": 12.34, "interband_onset_eV": null, "reflectance_percent": {"450 nm": 65, "550 nm": 70, "633 nm": 73, "650 nm": 74}, "permittivity_at_633_nm": {"ε1": -8.0, "ε2": 16}, "interband_ε2": {"0.5 eV": 96, "0.75 eV": 46, "1 eV": 32, "1.25 eV": 23, "1.5 eV": 17, "2 eV": 17, "3 eV": 10, "5 eV": 5.6}, "plasmonic_quality_−ε1/ε2_at_633_nm": 0.5, "colour_CIELAB": {"L*": 87, "a*": 0, "b*": 4, "C*": 4}, "sunlight_absorbed_by_an_opaque_piece_percent": 25, "daylight_through_a_10_nm_film_percent": 23, "width_of_hyperbolic_range_eV": 0.0, "absorption_of_a_small_sphere_in_water_um2_per_um3": {"400 to 700 nm": 18, "700 to 1350 nm": 2.6}, "mean_interband_ε2_from_800_to_2500_nm": 38}, "ground_state": {"method": "r²SCAN+rVV10", "program": "dft", "energy_above_hull_meV_per_atom": 103, "magnetic_order": "none"}, "notes_on_the_results": {"notes": ["The free electrons' plasma energy is 7.16 eV (8.6 along a, 5.4 along b and 7.2 along c). The plasmon is given for light polarised along a, where the crystal conducts best. With the transitions between bands, the lowest plasmon lies at 12.34 eV, where that polarisation's ε₁ rises through zero and ε₂, with the free electrons' part, is 0.86.", "Up to 8 eV, the mean ε₂ of the transitions between bands has a local peak of 18 at 2.2 eV. For light polarised along a, the ε₂ of the transitions between bands is already over 1 at 0.3 eV, the lowest energy that is looked at, so no onset is given. A clear window, in which it stays under 1 just above the plasmon, is looked for only where the plasmon lies under 5 eV.", "At 633 nm, by axis, ε is −22 + 7.0i along a, 8.6 + 33i along b and −11 + 8.4i along c. Depending on the polarisation, it reflects 88% along a, 58% along b and 71% along c, a contrast of 30 points.", "Between 0.5 and 5 eV, a small sphere of it in water absorbs with its most prominent peak at 3.17 eV, where its cross-section for each volume is 37 μm² per μm³ and ε is −2.5 + 5.4i for the polarisation that absorbs most. By 5 eV that cross-section has risen further, to 91. The sphere's plasmon needs ε₁ near −3.5 and a small ε₂.", "From 1.32 eV to 2.12 eV, ε₁ is negative for one polarisation and positive for another, and that is the widest of several such stretches. But to count as hyperbolic it has to be larger in size than ε₂ in both, and no such range is 0.05 eV wide. Within that stretch it comes nearest at 1.92 eV, where ε is −23 + 7.0i along a, 8.7 + 31i along b and −12 + 7.9i along c.", "The remaining notes are on the crystal's structure and ground state.", "The crystal's relaxation began in space group P2_1/m with 4 atoms in the primitive cell, and ended within 0.03 Å of the higher symmetry of space group Cmcm."]}, "run_times": {"this_property": ["r²SCAN+rVV10 single point with independent-particle optics (4 atoms, 672 k-points, 168-point k-mesh for the optics, 62 bands, k·p interpolation between the k-points): 56 s on 4 vCPUs (AMD EPYC)."]}}